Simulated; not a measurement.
{"formula": "LuNi2", "space_group": "Fd-3m", "property": "optical response and colour of a metal", "method": {"name": "r²SCAN", "program": "dft", "known_error": "In our tests on 21 metals, its reflectance near 633 nm missed the measured one by 4 percentage points in the median, but by 19 to 28 in copper, TiN and AuAl₂, and in an earlier test by 38 in VN."}, "notes": ["The spectrum is that of independent particles, without local fields or spin–orbit coupling. The free electrons' damping isn't calculated, but taken as 0.1 eV. The transitions between bands are smeared by 0.1 eV, and their lifetimes, which would smooth peaks and dips, are left out.", "A reflectance is a flat surface's at normal incidence, and the colour is that of its mirror reflection in daylight. They and ε are means over polarisations. The film is free-standing and has that mean ε, and the sunlight is AM1.5G. The sphere is far smaller than the wavelength, and a value for a range is a mean over photon energy.", "The lowest plasmon is taken as the first energy at which ε₁ rises through zero with an ε₂ under 2, or under 5 if that zero is sharp. The strongest peak of energy loss can lie far higher. Over 8 eV ε₁ often grazes zero, so the plasmon can be many eV wide, and another zero could have counted. Its energy hasn't been tested against measurement."], "caution": "The crystal's structure or ground state is in some doubt; see the notes after the results.", "values": {"unscreened_plasma_energy_of_free_electrons_eV": 3.38, "lowest_plasmon_eV": 14.38, "interband_onset_eV": null, "reflectance_percent": {"450 nm": 54, "550 nm": 63, "633 nm": 61, "650 nm": 62}, "permittivity_at_633_nm": {"ε1": -4.6, "ε2": 26}, "interband_ε2": {"0.5 eV": 66, "0.75 eV": 83, "1 eV": 40, "1.25 eV": 32, "1.5 eV": 33, "2 eV": 26, "3 eV": 14, "5 eV": 5.9}, "plasmonic_quality_−ε1/ε2_at_633_nm": 0.18, "colour_CIELAB": {"L*": 83, "a*": -3, "b*": 7, "C*": 8}, "sunlight_absorbed_by_an_opaque_piece_percent": 38, "daylight_through_a_10_nm_film_percent": 19, "absorption_of_a_small_sphere_in_water_um2_per_um3": {"400 to 700 nm": 15, "700 to 1350 nm": 4.2}, "mean_interband_ε2_from_800_to_2500_nm": 49}, "structure": {"origin_choice": 2, "cell": {"a": 7.002}, "sites": [["Lu", "8a", 0.125, 0.125, 0.125], ["Ni", "16d", 0.5, 0.5, 0.5]], "relaxed_in": "r²SCAN", "starting_structure": "a measured one from the Crystallography Open Database"}, "ground_state": {"method": "r²SCAN", "program": "dft", "energy_above_hull_meV_per_atom": 0, "magnetic_order": "none"}, "notes_on_the_results": {"notes": ["The mean ε₁ first rises through zero at 0.45 eV, but with an ε₂ of 79 that is too damped to count as a plasmon. The lowest zero that is sharp, or has little loss, is the plasmon at 14.38 eV.", "The mean ε₂ of the transitions between bands is already over 1 at 0.3 eV, the lowest energy that is looked at, so no onset is given. A clear window, in which it stays under 1 just above the plasmon, is looked for only where the plasmon lies under 5 eV.", "Between 0.5 and 5 eV, a small sphere of it in water absorbs with its most prominent peak at 4.88 eV, where its cross-section for each volume is 92 μm² per μm³ and ε is −3.0 + 5.6i. The sphere's plasmon needs ε₁ near −3.5 and a small ε₂.", "The remaining notes are on the crystal's structure and ground state.", "Learned potentials relaxed some other structures of this formula and put them higher, and DFT didn't calculate them, so one may still be lower."]}, "run_times": {"this_property": ["r²SCAN single point with independent-particle optics (6 atoms, 9×9×9 k-mesh, 58 empty bands): 2.3 min on 4 vCPUs (AMD EPYC)."]}}